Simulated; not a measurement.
{"formula": "NdIr2B2", "space_group": "Fddd", "property": "Mössbauer parameters", "of": {"nucleus": "193Ir"}, "method": {"name": "r²SCAN", "program": "our DFT code", "known_error": "These runs use's own PAW data, which differ from the ground state's."}, "notes": ["Spin–orbit coupling is left out, which can move the gradients at and beside Ir. In our tests it moved some heavy elements' by next to nothing, and Bi's in Bi₂Se₃ by over half.", "The remaining notes are on the crystal's structure and ground state.", "Nd is calculated as trivalent, with its 4f electrons held in the core, so their moment and levels are left out. Its PAW file is pslibrary's, regenerated with an added f projector that was set by agreement with VASP.", "The ground state's values with spin–orbit coupling are our DFT code's without it, plus the changes that VASP finds in r²SCAN, since our DFT code can't add it with our PAW files that hold 4f electrons in the core."], "caution": "The crystal's structure or ground state is in some doubt; see the notes after the results.", "structure": {"origin_choice": 2, "cell": {"a": 6.052, "b": 9.384, "c": 10.576}, "sites": [["Nd", "8a", 0.125, 0.125, 0.125], ["Ir", "16g", 0.125, 0.125, 0.4948], ["B", "16f", 0.125, 0.4461, 0.125]], "relaxed_in": "r²SCAN", "starting_structure": "a calculated one from the Materials Project"}, "values": {"sites": {"Ir": {"isomer_shift_mm_per_s": 0.98, "quadrupole_splitting_mm_per_s": 3.48, "Vzz_1e21_V_per_m2": 21.8, "asymmetry": 0.47, "Vzz_axis": "at 68° to its shortest bond (to B)"}}}, "ground_state": {"method": "r²SCAN", "program": "our DFT code", "energy_above_hull_meV_per_atom": 0, "magnetic_order_without_4f_moments": "none"}, "notes_on_the_results": {"notes": ["The parameters are for atoms at rest. Velocities are for the γ ray of 73 keV. The splitting has the sign of eQVzz, for the ground level's tabulated quadrupole moment Q of +751 mb (Stone, IAEA, INDC(NDS)-0833, 2021).", "By Löwdin's projections in our DFT code, Ir's d orbitals hold 7.84 electrons, and dxy + dx²−y² − (dxz + dyz)/2 − dz² is −0.30, with z along the axis of Vzz. These counts move charge from anions to cations, so they compare only between sites with like neighbours, and to about 0.03 electron. A positive imbalance makes Vzz more positive, but uneven p orbitals, which aren't counted, often outweigh it.", "The isomer shift is against Ir metal, from the density at the nucleus by a straight line that is fitted to the measured shifts of 7 sites. So few sites make the known error itself unsure, and five of them are complex ions, which we calculated in salts of our own choice. Any hyperfine field from the 4f moments of Nd is left out.", "The remaining notes are on the crystal's structure and ground state.", "Learned potentials relaxed some other structures of this formula and put them higher, and DFT didn't calculate them, so one may still be lower."]}, "run_times": {"this_property": ["Our DFT code, r²SCAN single point with electric field gradients (10 atoms, 2,880 k-points): 3.2 min on 4 vCPUs (Intel Xeon).", "Our DFT code, r²SCAN single point with electric field gradients on a coarser k-mesh as a check (10 atoms, 1,296 k-points): 73 s on 4 vCPUs (Intel Xeon).", "Our DFT code, r²SCAN single point (10 atoms, 576 k-points): 26 s on 4 vCPUs (AMD EPYC).", "Together these used 19 vCPU-minutes."]}}